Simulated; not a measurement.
{"formula": "Y4Ti3GeO14", "space_group": "R-3m", "property": "relaxed structure and formation energy", "method": {"name": "r²SCAN", "program": "dft", "known_error": "On oxides and halides in our tests, it missed measured formation enthalpies by 0.07 eV per atom and volumes by 1% on average. Its competing phases and elements may have used any of our builds. Put on one zero, their energies agreed within 0.13 meV per atom in nine of ten, but about one magnetic run in fifty ended in another state."}, "notes": ["A learned potential took the relaxation's first steps, and DFT finished it. No distortion of lower symmetry was looked for, except any that an order of spins or orbitals brings, so the crystal may be unstable against one.", "The hull is built from a list of measured and predicted phases of these elements, in the same method. Most of those were relaxed by a learned potential and then loosely by DFT, which in a few left the potential's cell as it was.", "In our tests the cohesive energies of 22 transition metals missed by 0.4 eV per atom on average, and a compound carries its elements' errors in proportion.", "A label such as Y1 counts that element's sites, in the structure's order.", "Our list of phases has no other structure of this formula, so none was compared.", "In a wide-gap oxide of Ti, V, Nb, Ta, Mo or W, the gap in r²SCAN is typically 0 to 15% below the measured edge of absorption, by our tests."], "structure": {"cell": {"a": 7.116, "c": 17.373}, "sites": [["Y", "3a", 0, 0, 0], ["Y", "9d", 0.5, 0, 0.5], ["Ti", "9e", 0.5, 0, 0], ["Ge", "3b", 0, 0, 0.5], ["O", "6c", 0, 0, 0.1255], ["O", "18h", 0.132, 0.868, 0.4435], ["O", "18h", 0.1362, 0.8638, 0.6949]], "relaxed_in": "r²SCAN", "before_relaxation": {"source": "a guess, made by putting other elements into another crystal's structure, and relaxing or resizing it with learned potentials", "space_group": "R-3m", "cell": {"a": 7.119, "c": 17.391}, "sites": [["Y", "3a", 0, 0, 0], ["Y", "9d", 0.5, 0, 0.5], ["Ti", "9e", 0.5, 0, 0], ["Ge", "3b", 0, 0, 0.5], ["O", "6c", 0, 0, 0.1255], ["O", "18h", 0.1318, 0.8682, 0.4435], ["O", "18h", 0.1364, 0.8636, 0.6951]]}}, "values": {"formation_energy_eV_per_atom": -3.449, "energy_above_hull_meV_per_atom": 6, "cohesive_energy_eV_per_atom": 6.82, "band_gap_eV": 3.24, "gap_is_direct": false, "least_direct_gap_eV": 3.46, "density_g_per_cm3": 5.2, "volume_Å3_per_atom": 11.54, "magnetic_order": "none", "dimensions_of_bonding": 3, "is_polar": false, "nearest_neighbours_Å": {"Ge–O": 1.9, "Ti–O": 1.96, "Y–O": 2.18}, "neighbours": {"Y1": "8 O (2 at 2.18 and 6 at 2.48 Å, the nearest two 180° apart)", "Y2": "8 O (2 at 2.18, 2 at 2.43 and 4 at 2.50 Å)", "Ti": "6 O at 1.96 Å [TiO₆ octahedron, angles 84 to 96°]", "Ge": "6 O at 1.90 Å [GeO₆ octahedron, angles 84 to 96°]", "O1": "4 Y at 2.18 Å", "O2": "1 Ge at 1.90 Å, 1 Ti at 1.96 Å (Ge–O–Ti 134°) and 2 Y at 2.50 Å", "O3": "2 Ti at 1.96 Å (131° apart) and 2 Y at 2.43 and 2.48 Å"}, "shortest_distances_of_other_pairs_Å": {"Y–Y": 3.55, "Y–Ti": 3.55, "Ti–Ge": 3.55, "Y–Ge": 3.56, "Ti–Ti": 3.56}, "lowest_mixture_of_other_formulas": [{"formula": "Y2Ti2O7", "space_group": "P2_1", "share_of_atoms": 0.75, "formation_energy_eV_per_atom": -3.655, "structure_is_by_analogy": true}, {"formula": "Y2Ge2O7", "space_group": "Fd-3m", "share_of_atoms": 0.25, "formation_energy_eV_per_atom": -2.854, "structure_is_from": "the Materials Project"}], "energy_above_that_mixture_meV_per_atom": 6}, "notes_on_the_results": {"notes": ["Through its 8 O, Y1 shares edges with 6 Y and 6 Ti. Through its 8 O, Y2 shares edges with 6 Y, 4 Ti and 2 Ge. Through its 6 O, Ti shares edges with 6 Y, and corners with 4 Ti (Ti–O–Ti 131°) and 2 Ge. Through its 6 O, Ge shares edges with 6 Y, and corners with 6 Ti.", "The formation energy is relative to hcp Y (ferromagnetic in r²SCAN, unlike the real metal; the moments lower that metal by about 40 meV per Y atom), ω-Ti (lower in r²SCAN than its usual form), diamond Ge and O₂ molecules.", "The Y₂Ti₂O₇ in the mixture lies 9 meV per atom below a measured form, which is in space group Fd-3m (COD 4030878).", "The relaxed crystal is itself among the listed phases, one built by analogy with a form of Y₄Ti₃SnO₁₄.", "No moments survive from a start with parallel spins.", "The band gap is indirect, from the zone-boundary point k = (0, 0.5, 1) to Γ. The least direct gap lies at Γ. Here k is in the reciprocal axes of the conventional cell."]}, "run_times": {"relaxation_and_ground_state": ["The learned potential PET-MAD, first guess at the structure, which DFT may not use (22 atoms): 15 s on 4 vCPUs (AMD EPYC).", "r²SCAN single point, 2 runs (22 atoms): 17 s (50 k-points, spin-polarised) and 23 s (196 k-points) on 4 vCPUs (AMD EPYC).", "r²SCAN relaxation (22 atoms, 50 k-points, 5 steps): 8 s on 16 vCPUs (AMD EPYC).", "r²SCAN single point with band energies, 2 runs (22 atoms, 50 k-points): 12 s (bands at 8 k-points) and 21 s (bands at 33 k-points) on 4 vCPUs (AMD EPYC).", "Together these used 8.0 vCPU-minutes."]}}